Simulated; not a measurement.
{"formula": "Ca2PbCuF8", "space_group": "P-1", "property": "electric field gradients and quadrupole couplings", "method": {"name": "r²SCAN+U (U = 3 eV on Cu)", "program": "dft", "known_error": "In our tests on 74 crystals, none a known magnet or with a U, 83 quadrupole couplings lay typically 10% from the measured ones, but small ones can be far off, and in four salts with nearly degenerate d orbitals Fe's Mössbauer splittings were mostly 1.6 to 3 times too large."}, "notes": ["The gradients are for atoms at rest. Vzz is the tensor's principal value of largest size. A coupling is the size of eQVzz/h, for the isotope's tabulated quadrupole moment Q (Stone, IAEA, INDC(NDS)-0833, 2021). A site's number counts its element's sites in the structure's order.", "Spin–orbit coupling is left out, which can move the gradients at and beside Pb. In our tests it moved some heavy elements' by next to nothing, and Bi's in Bi₂Se₃ by over half.", "We haven't compared a gradient at Pb with measurement, so the known error doesn't cover it.", "The gradients are those of the magnetic state, whose order, uneven filling of the orbitals or slight distortion can give a site a gradient or an asymmetry that the structure's symmetry forbids. Where it makes a site's atoms differ, the largest is given. An NQR line leaves out the hyperfine field of that order, which would split it.", "The remaining notes are on the crystal's structure and ground state.", "In our tests on five chlorides and bromides, the gap in r²SCAN with a U was up to 1.5 eV too narrow. We have tested no fluoride, whose gap may be several eV too narrow.", "r²SCAN+U can choose the wrong magnetic order, or give one to a crystal that really has none.", "Where Cu is beyond divalent, the gap and the moments can be false: r²SCAN with a U gave both to LaCuO₃, whose films are paramagnetic metals (Wang et al., arXiv:2504.07369, 2025)."], "caution": "Some of these results are doubtful; see the notes after them.", "values": {"sites": {"Ca": {"Vzz_1e21_V_per_m2": -1.53, "asymmetry": 0.65, "isotope": "43Ca", "quadrupole_coupling_size_MHz": 1.5, "highest_NQR_line_MHz": 0.308}, "Pb": {"Vzz_1e21_V_per_m2": 10.6, "asymmetry": 0.93}, "Cu": {"Vzz_1e21_V_per_m2": -17.6, "asymmetry": 0.17, "Vzz_axis": "at 90° to its shortest bond (to F)", "isotope": "63Cu", "quadrupole_coupling_size_MHz": 93.7, "highest_NQR_line_MHz": 47.0}, "F1": {"Vzz_1e21_V_per_m2": -1.82, "asymmetry": 0.81}, "F2": {"Vzz_1e21_V_per_m2": 7.68, "asymmetry": 0.37}, "F3": {"Vzz_1e21_V_per_m2": 8.01, "asymmetry": 0.14}, "F4": {"Vzz_1e21_V_per_m2": -1.18, "asymmetry": 0.39}}}, "structure": {"cell": {"a": 3.975, "b": 5.529, "c": 7.777, "alpha": 84.73, "beta": 88.83, "gamma": 84.53}, "sites": [["Ca", "2i", 0.4904, 0.4807, 0.2613], ["Pb", "1a", 0, 0, 0], ["Cu", "1b", 0, 0, 0.5], ["F", "2i", 0.0356, 0.3233, 0.7557], ["F", "2i", 0.0609, 0.1867, 0.288], ["F", "2i", 0.3987, 0.7653, 0.4799], ["F", "2i", 0.5113, 0.7299, 0.9834]], "relaxed_in": "r²SCAN+U (U = 3 eV on Cu)", "starting_structure": "a calculated one from the Alexandria database"}, "ground_state": {"method": "r²SCAN+U", "program": "dft", "energy_above_hull_meV_per_atom": 64, "magnetic_order": "ferromagnetic", "kind_of_order_is_decided_in_this_method": false}, "notes_on_the_results": {"notes": ["By Löwdin's projections, Cu's d orbitals hold 9.16 electrons, and dxy + dx²−y² − (dxz + dyz)/2 − dz² is −0.75, with z along the axis of Vzz. These counts move charge from anions to cations, so they compare only between sites with like neighbours, and to about 0.03 electron. A positive imbalance makes Vzz more positive, but uneven p orbitals, which aren't counted, often outweigh it.", "Where the asymmetry is near 1, Vzz's sign and axis say little.", "The remaining notes are on the crystal's structure and ground state.", "The magnetic order is undecided, since the lowest states are too close to rank with confidence.", "The electrons with a U may settle in several states, and this is the lowest that a search found in this cell."]}, "run_times": {"this_property": ["r²SCAN+U single point with electric field gradients (12 atoms, 240 k-points, spin-polarised): 43 s on 16 vCPUs (Intel Xeon).", "r²SCAN+U single point (12 atoms, 240 k-points, spin-polarised): 53 s on 16 vCPUs (Intel Xeon).", "Together these used 26 vCPU-minutes."]}}